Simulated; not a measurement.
{"formula": "LiSeH·H2O", "space_group": "C2/m", "property": "refractive index and optical absorption", "method": {"name": "r²SCAN+rVV10 by independent particles, moved to HSE06's gap, without excitons, local fields, phonons or spin–orbit coupling", "program": "dft", "known_error": "In our tests on 54 crystals with direct gaps over 1.2 eV, it missed the refractive index measured below the gap by 3% on average, while Abbe numbers were about a quarter too high, and absorption near the edge was often only half the measured."}, "notes": ["Local fields would lower the index and the absorption most for light polarised perpendicular to its chains.", "The remaining notes are on the crystal's structure and ground state.", "The gap in r²SCAN+rVV10 is typically 20 to 30% too narrow, by our tests."], "values": {"refractive_index_at_long_wavelengths": 1.79, "electronic_permittivity": 3.22, "refractive_index_at_589_nm": 1.84, "refractive_index_at_589_nm_by_polarisation": {"along b": 1.79, "at 5° from a": 1.8, "nearly perpendicular to the ab plane": 1.92}, "birefringence_at_long_wavelengths": 0.111, "birefringence_at_589_nm": 0.125, "abbe_number": 26, "onset_of_direct_absorption_at_1_per_μm_eV": 4.64, "onset_above_band_gap_eV": 0.05, "onset_of_direct_absorption_at_10_per_μm_eV": 5.24, "direct_absorption_at_589_nm_per_μm": 0, "efficiency_of_an_ideal_solar_cell_0.5_μm_thick_by_direct_absorption_percent": 0.0}, "structure": {"cell": {"a": 9.033, "b": 9.227, "c": 3.718, "beta": 103.25}, "sites": [["Li", "4g", 0, 0.1687, 0], ["O", "4h", 0, 0.263, 0.5], ["H", "4i", 0.2906, 0, 0.8236], ["H", "8j", 0.0877, 0.3297, 0.5735], ["Se", "4i", 0.2357, 0, 0.1668]], "relaxed_in": "r²SCAN+rVV10", "starting_structure": "a calculated one, made by putting other elements into a structure from the Materials Project or the Crystallography Open Database and relaxing it with the learned potential PET-OMat"}, "ground_state": {"method": "r²SCAN+rVV10", "program": "dft", "energy_above_hull_meV_per_atom": 0, "magnetic_order": "none"}, "notes_on_the_results": {"notes": ["Every transition is moved up by 0.65 eV, which makes the least direct gap 4.59 eV, as in HSE06. That is also its band gap.", "The transition across r²SCAN+rVV10's least direct gap, at Γ, is allowed: its Kane energy 2|p|²/m is 3.15 eV, as a mean over polarisations.", "Some polarisation reaches 1 per μm at 4.59 eV, and at 5.10 eV all of them do, a spread of 0.50 eV. The first polarisation lies at 42° from c and the last at 20° from a, 82° apart.", "Up to 12 eV, the mean ε₂, smoothed by 0.1 eV, has peaks of 4.5 at 6.7 eV, 5.7 at 7.6 eV and 3.8 at 9.4 eV.", "The onsets share the error of HSE06's gap. In our tests on crystals other than halides to which it gave 4 to 6 eV, HSE06 missed 14 measured band gaps by 0.4 eV on average, nearly always too narrow, and 28 edges of absorption by as much, either way."]}, "run_times": {"this_property": ["HSE06 single point with band energies (12 atoms, 36 k-points, bands at 4 k-points): 20 s on 16 vCPUs (Intel Xeon).", "r²SCAN+rVV10 single point with independent-particle optics (12 atoms, 108 k-points, 63 bands, k·p interpolation between the k-points): 66 s on 4 vCPUs (Intel Xeon).", "r²SCAN+rVV10 single point with independent-particle optics (12 atoms, 108 k-points, 1 k-point for the optics, 21 empty bands): 25 s on 4 vCPUs (Intel Xeon).", "Together these used 11 vCPU-minutes."]}}